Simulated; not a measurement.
{"material": "amorphous SiO₂/largely crystalline HfO₂ with an oxide layer of 75% Sn and 25% Lu", "family": "dipole layers between amorphous silica and largely crystalline hafnia", "design": {"dopant": "Lu", "codopant": "Sn", "share": 75}, "added_cations_1e14_per_cm2": {"Lu": 1.81, "Sn": 5.44}, "method": "Learned potentials made this structure. NEP89 quenched the two films, and PET-MAD relaxed them, and then, with every mass set to 25 u, melted the middle of the stack at 5000 K, held it at 3200 K for 4.5 ps, cooled it to 1400 K in 9 ps and then to 100 K, and relaxed it. r²SCAN at 500 eV (PAW, Γ point, dipole correction) then relaxed it for up to 12 steps, towards 0.12 eV/Å. Atoms tagged 0 stayed where the potentials put them, and those tagged 2 moved as one body. The undoped stacks' and crystalline oxides' values were calculated beforehand in the DFT code, with the same PAW files. A threshold shift is the vacuum step of a blank, which is the same stack with a layer of HfO₂, less this stack's.", "check_against_measurements": "This method missed its check: for six elements, differences between mean shifts were 0.32 V off, where 0.25 was allowed and predicting no change gives 0.44. That supports a large change's direction, and not its size. The other quantities are unchecked. No measured shift was compared for Lu. No measured shift was compared for Sn.", "limits": "There is no silicon channel, gate metal or fixed charge, and the layer was put at the interface by hand. The potentials have no explicit long-range electrostatics. PET-MAD's energies favour large dipoles more than r²SCAN's do, so it probably exaggerates differences between layers. The slab's free faces can set its gap. The melt's height is fixed by an assumed volume for each oxide, which the added thickness mostly repeats.", "note": "This is one small glass. Its step scatters from glass to glass by 0.6 to 1.2 V, depending on the layer, so only the mean of many is a prediction. A state's shares are as the DFT code divides it among the atoms, and another division would give other shares.", "zero_of_the_shifts": "The blank only adds HfO₂ to HfO₂, which should shift nothing, yet its vacuum step lies 0.26 ± 0.05 V from that of the stack with no layer, for an unknown cause. So the zero of these shifts is unsure by about that much, and those from the blank were mostly more negative than the measured ones. This layer's mean shift is negative from the blank and positive from the stack with no layer, so the calculation doesn't show which way it moves a threshold.", "threshold_shift_of_all_cells_V": {"mean": -0.09, "standard_error": 0.071, "cells": 122, "mean_from_the_stack_with_no_layer": 0.162}, "r2SCAN": {"vacuum_step_hafnia_less_silica_eV": -1.305, "slab_gap_eV": 3.005, "highest_filled_state_shares": {"O": 0.95, "Si": 0.0, "Hf": 0.05, "Lu": 0.0, "Sn": 0.0}, "lowest_empty_state_shares": {"O": 0.61, "Si": 0.02, "Hf": 0.05, "Lu": 0.01, "Sn": 0.3}, "threshold_shift_V": -0.265, "largest_force_left_eV_per_angstrom": 0.653, "dopants": {"Lu": {"effective_coordination_number": 5.22, "oxygen_bond_angstrom": 2.208, "share_of_its_oxygens_on_Si": 0.5, "share_of_its_oxygens_on_Hf": 0.4}, "Sn": {"effective_coordination_number": 5.15, "oxygen_bond_angstrom": 2.044, "share_of_its_oxygens_on_Si": 0.22, "share_of_its_oxygens_on_Hf": 0.65}}, "Si_O_Si_bridges": 44, "oxygens_on_one_Si": 8, "O_O_bonds": 0}, "structure_from_the_learned_potentials": {"cell_angstrom": [10.5, 10.5, 29.0], "elements": "O Si Si O O Si Si O O Si O O O O O O Si Si O O O O O Si O O O O O Si O O Si Si Si O O O O O Si O Si O O Si O Si O O O O O O Si Si Si O Si O Si O O O O O Si Si Si O O O O O O O Hf O O Hf Hf O Hf O Hf O O Hf O O O Hf O O Hf O Hf O O Hf O O O O Hf O O O Hf Hf O O O Hf O Hf O Hf O O O Hf O Hf O Hf O O O Hf O O Hf O O Hf O Hf O O O Hf O O O O O O O Lu Sn Sn O O O O Sn O O O Lu Sn O Sn O O Sn", "tags": "01110110100100100000110011110000010110001101001101000110001101001101100012212112121121211212222111121122221221122221211121122112121112212211212211111111111111111111111", "positions_angstrom": [[3.617, 1.126, 7.322], [0.257, 0.935, 11.802], [5.327, 1.924, 11.311], [6.338, 1.762, 12.518], [2.63, 7.328, 5.495], [6.702, 5.938, 11.997], [6.972, 9.198, 9.912], [6.095, 4.151, 5.732], [5.933, 0.598, 14.926], [1.507, 3.139, 6.118], [9.418, 0.23, 5.949], [1.818, 8.042, 9.985], [2.141, 4.634, 5.879], [0.182, 6.115, 5.941], [5.988, 2.834, 10.141], [10.441, 2.784, 5.786], [6.279, 2.517, 5.922], [1.749, 6.162, 6.271], [7.219, 9.412, 6.801], [8.988, 1.961, 7.872], [4.11, 7.779, 11.347], [8.224, 1.619, 14.311], [2.459, 2.173, 5.221], [8.832, 9.543, 6.902], [7.313, 4.988, 13.154], [2.853, 5.952, 16.06], [8.326, 8.283, 10.055], [1.646, 7.202, 12.665], [9.32, 8.074, 6.505], [2.61, 7.685, 8.591], [4.846, 8.746, 6.262], [6.202, 2.205, 7.521], [6.778, 5.261, 6.723], [6.668, 1.813, 14.119], [9.443, 6.507, 6.877], [9.882, 1.138, 10.415], [4.583, 0.59, 10.624], [1.699, 2.822, 7.713], [9.465, 6.393, 8.509], [7.808, 2.2, 5.471], [1.454, 6.833, 11.061], [5.351, 5.518, 11.073], [3.26, 8.761, 6.038], [10.374, 6.565, 10.889], [5.09, 1.649, 5.206], [9.194, 1.832, 6.247], [2.467, 1.777, 9.725], [5.198, 8.506, 12.317], [9.324, 9.931, 8.4], [7.856, 5.956, 10.833], [3.969, 6.852, 8.904], [2.619, 8.9, 7.516], [6.53, 4.688, 8.222], [10.312, 10.263, 12.805], [3.096, 1.156, 11.038], [3.077, 2.262, 8.349], [6.088, 8.315, 7.168], [6.265, 6.781, 6.678], [8.995, 6.798, 10.036], [1.855, 0.234, 11.526], [3.602, 1.123, 5.691], [0.646, 2.353, 12.508], [8.343, 5.433, 6.378], [1.749, 6.509, 7.879], [7.42, 0.28, 9.624], [0.546, 6.27, 17.293], [5.746, 3.326, 8.599], [8.917, 0.817, 9.121], [4.101, 6.388, 10.504], [5.972, 8.356, 8.801], [3.092, 10.142, 5.188], [4.138, 3.494, 8.449], [9.046, 4.624, 18.594], [0.265, 7.957, 21.788], [0.314, 9.708, 23.743], [3.378, 2.457, 15.662], [1.68, 9.706, 22.268], [6.96, 0.936, 18.174], [0.771, 7.991, 14.953], [6.929, 2.7, 22.287], [0.235, 8.113, 19.697], [5.518, 0.955, 21.798], [10.276, 4.405, 16.82], [4.207, 9.688, 19.733], [9.52, 4.451, 23.379], [8.369, 3.386, 16.355], [8.373, 9.704, 23.808], [7.854, 2.941, 18.43], [2.684, 4.41, 13.99], [8.04, 4.45, 22.0], [0.417, 2.545, 15.704], [6.929, 6.201, 22.286], [3.116, 9.705, 23.803], [8.374, 6.204, 23.808], [1.68, 2.706, 22.265], [6.666, 9.71, 20.16], [5.056, 7.828, 19.669], [6.777, 2.736, 20.128], [8.956, 9.652, 16.681], [6.932, 9.702, 22.282], [1.49, 9.713, 20.121], [3.467, 7.762, 18.278], [5.559, 2.7, 23.759], [5.513, 4.449, 21.8], [1.679, 6.207, 22.268], [2.795, 7.957, 21.984], [6.044, 3.188, 14.794], [8.043, 7.952, 21.995], [9.519, 7.953, 23.378], [5.218, 4.416, 19.699], [9.051, 7.646, 18.574], [5.514, 7.946, 21.8], [8.373, 2.7, 23.812], [9.521, 0.953, 23.377], [5.56, 6.198, 23.759], [2.829, 9.727, 18.125], [0.263, 4.455, 21.787], [5.383, 0.896, 19.625], [0.904, 8.735, 17.835], [4.087, 0.979, 18.018], [0.316, 2.706, 23.744], [2.738, 2.538, 18.441], [4.218, 2.66, 19.893], [4.262, 4.454, 23.38], [5.558, 9.702, 23.749], [2.474, 5.949, 18.224], [1.385, 6.489, 19.927], [2.797, 0.954, 21.982], [9.405, 9.882, 19.71], [4.262, 7.953, 23.38], [6.482, 4.479, 18.087], [8.433, 6.176, 16.333], [0.29, 0.94, 19.63], [2.793, 4.458, 21.984], [0.315, 6.204, 23.745], [7.852, 9.558, 18.492], [0.268, 0.96, 21.786], [4.263, 0.953, 23.379], [1.534, 0.89, 18.039], [3.891, 4.303, 17.877], [8.046, 0.952, 21.992], [10.087, 7.9, 16.571], [3.116, 2.705, 23.795], [3.116, 6.207, 23.8], [6.499, 7.937, 18.185], [9.53, 1.852, 18.286], [6.658, 6.162, 20.111], [5.608, 5.645, 15.67], [1.438, 4.012, 17.852], [1.594, 9.318, 13.357], [7.304, 4.802, 15.138], [4.146, 4.348, 15.702], [4.266, 9.353, 13.365], [6.196, 7.283, 12.81], [3.269, 9.544, 16.203], [2.618, 5.709, 10.8], [1.708, 2.636, 14.212], [0.008, 5.06, 14.892], [6.234, 9.303, 11.343], [2.297, 0.694, 14.131], [9.288, 1.273, 16.005], [7.673, 6.162, 18.305], [4.047, 6.003, 19.834], [1.586, 6.124, 14.487], [1.551, 2.468, 20.107], [3.806, 2.336, 11.972], [4.036, 0.356, 15.044]]}, "structure_after_r2SCAN": {"cell_angstrom": [10.5, 10.5, 29.0], "elements": "O Si Si O O Si Si O O Si O O O O O O Si Si O O O O O Si O O O O O Si O O Si Si Si O O O O O Si O Si O O Si O Si O O O O O O Si Si Si O Si O Si O O O O O Si Si Si O O O O O O O Hf O O Hf Hf O Hf O Hf O O Hf O O O Hf O O Hf O Hf O O Hf O O O O Hf O O O Hf Hf O O O Hf O Hf O Hf O O O Hf O Hf O Hf O O O Hf O O Hf O O Hf O Hf O O O Hf O O O O O O O Lu Sn Sn O O O O Sn O O O Lu Sn O Sn O O Sn", "tags": "01110110100100100000110011110000010110001101001101000110001101001101100012212112121121211212222111121122221221122221211121122112121112212211212211111111111111111111111", "positions_angstrom": [[3.617, 1.126, 7.322], [0.242, 1.005, 11.882], [5.192, 1.954, 11.228], [6.085, 1.756, 12.504], [2.63, 7.328, 5.495], [6.664, 5.82, 11.804], [6.956, 9.19, 9.913], [6.095, 4.151, 5.732], [5.734, 0.624, 14.925], [1.507, 3.139, 6.118], [9.418, 0.23, 5.949], [1.801, 8.106, 9.936], [2.141, 4.634, 5.879], [0.182, 6.115, 5.941], [6.013, 2.773, 10.098], [10.441, 2.784, 5.786], [6.279, 2.517, 5.922], [1.749, 6.162, 6.271], [7.219, 9.412, 6.801], [8.988, 1.961, 7.872], [4.152, 7.674, 11.258], [8.009, 1.618, 14.102], [2.459, 2.173, 5.221], [8.832, 9.543, 6.902], [7.274, 4.772, 12.88], [2.897, 6.132, 15.778], [8.324, 8.292, 10.07], [1.765, 7.387, 12.542], [9.32, 8.074, 6.505], [2.61, 7.685, 8.591], [4.846, 8.746, 6.262], [6.202, 2.205, 7.521], [6.778, 5.261, 6.723], [6.446, 1.791, 14.064], [9.443, 6.507, 6.877], [9.804, 1.014, 10.516], [4.478, 0.533, 10.692], [1.699, 2.822, 7.713], [9.465, 6.393, 8.509], [7.808, 2.2, 5.471], [1.441, 6.918, 11.005], [5.299, 5.376, 10.943], [3.26, 8.761, 6.038], [10.354, 6.638, 10.909], [5.09, 1.649, 5.206], [9.194, 1.832, 6.247], [2.364, 1.573, 9.592], [5.197, 8.397, 12.256], [9.324, 9.931, 8.4], [7.835, 5.902, 10.678], [3.969, 6.852, 8.904], [2.619, 8.9, 7.516], [6.53, 4.688, 8.222], [10.449, 10.658, 13.254], [2.987, 1.164, 10.998], [3.077, 2.262, 8.349], [6.088, 8.315, 7.168], [6.265, 6.781, 6.678], [8.991, 6.812, 10.01], [1.764, 0.246, 11.594], [3.602, 1.123, 5.691], [0.61, 2.53, 12.291], [8.343, 5.433, 6.378], [1.749, 6.509, 7.879], [7.395, 0.266, 9.608], [0.494, 6.221, 16.837], [5.746, 3.326, 8.599], [8.894, 0.801, 9.134], [4.057, 6.297, 10.448], [5.972, 8.356, 8.801], [3.092, 10.142, 5.188], [4.138, 3.494, 8.449], [8.975, 4.62, 18.182], [0.202, 7.986, 21.355], [0.25, 9.737, 23.31], [3.188, 2.774, 15.761], [1.616, 9.735, 21.835], [6.875, 0.926, 17.764], [0.707, 8.001, 14.676], [6.865, 2.728, 21.854], [0.109, 8.151, 19.311], [5.454, 0.983, 21.365], [10.258, 4.332, 16.477], [4.114, 9.753, 19.325], [9.457, 4.479, 22.946], [8.352, 3.472, 15.918], [8.309, 9.733, 23.376], [7.787, 2.882, 17.904], [2.917, 4.548, 13.726], [7.976, 4.478, 21.567], [0.426, 2.514, 15.454], [6.865, 6.229, 21.853], [3.052, 9.733, 23.37], [8.311, 6.233, 23.375], [1.616, 2.734, 21.833], [6.59, 9.698, 19.716], [5.027, 7.893, 19.249], [6.734, 2.761, 19.666], [8.898, 9.603, 16.253], [6.868, 9.73, 21.849], [1.414, 9.737, 19.684], [3.479, 7.827, 17.822], [5.495, 2.729, 23.326], [5.45, 4.478, 21.367], [1.615, 6.235, 21.835], [2.731, 7.986, 21.551], [5.855, 3.204, 14.742], [7.98, 7.98, 21.562], [9.455, 7.981, 22.945], [5.177, 4.468, 19.283], [8.974, 7.634, 18.186], [5.451, 7.974, 21.367], [8.31, 2.728, 23.379], [9.457, 0.982, 22.944], [5.496, 6.227, 23.326], [2.66, 9.681, 17.78], [0.2, 4.484, 21.354], [5.347, 0.909, 19.211], [0.834, 8.667, 17.466], [4.067, 0.902, 17.48], [0.252, 2.734, 23.311], [2.66, 2.616, 18.034], [4.187, 2.65, 19.399], [4.198, 4.482, 22.948], [5.495, 9.731, 23.316], [2.416, 6.038, 17.878], [1.312, 6.556, 19.524], [2.734, 0.983, 21.549], [9.332, 9.92, 19.241], [4.198, 7.982, 22.948], [6.425, 4.486, 17.63], [8.449, 6.2, 15.895], [0.214, 1.004, 19.208], [2.73, 4.487, 21.552], [0.251, 6.233, 23.312], [7.785, 9.572, 18.032], [0.204, 0.988, 21.354], [4.2, 0.981, 22.946], [1.501, 0.936, 17.669], [3.854, 4.461, 17.585], [7.982, 0.981, 21.559], [9.984, 7.831, 16.172], [3.053, 2.734, 23.362], [3.053, 6.236, 23.367], [6.465, 7.94, 17.742], [9.506, 1.919, 17.865], [6.612, 6.179, 19.673], [5.643, 5.806, 15.315], [1.402, 4.101, 17.578], [2.088, 9.482, 13.55], [7.251, 4.793, 14.838], [4.173, 4.537, 15.46], [4.221, 9.151, 13.285], [6.225, 7.145, 12.666], [2.743, 9.771, 15.698], [2.531, 5.713, 10.744], [1.658, 2.949, 13.944], [0.34, 4.805, 14.466], [6.228, 9.277, 11.345], [2.637, 1.15, 13.845], [9.552, 0.927, 15.186], [7.627, 6.145, 17.886], [4.018, 6.099, 19.485], [1.669, 6.228, 14.215], [1.477, 2.511, 19.698], [3.674, 2.55, 11.642], [3.874, 0.866, 15.372]]}, "run_times": ["melt and quench of 2 cells with the learned potential PET-MAD, 64 runs (167 atoms): 2,305 to 6,877 s each on 4 vCPUs (AMD EPYC, Intel Xeon).", "r²SCAN relaxation, 128 runs (167 atoms): 154 to 1,148 s each on 16 vCPUs (AMD EPYC, Intel Xeon).", "HSE06 single point, 4 runs (167 atoms): 559 to 958 s each on 16 vCPUs (AMD EPYC, Intel Xeon)."]}